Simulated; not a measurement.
{"formula": "La3Ge4", "space_group": "Cmcm", "property": "optical response and colour of a metal", "method": {"name": "r²SCAN", "program": "dft", "known_error": "In our tests on 21 metals, its reflectance near 633 nm missed the measured one by 4 percentage points in the median, but by 19 to 28 in copper, TiN and AuAl₂, and in an earlier test by 38 in VN."}, "notes": ["The spectrum is that of independent particles, without local fields or spin–orbit coupling. The free electrons' damping isn't calculated, but taken as 0.1 eV. The transitions between bands are smeared by 0.1 eV, and their lifetimes, which would smooth peaks and dips, are left out.", "A reflectance is a flat surface's at normal incidence, and the colour is that of its mirror reflection in daylight. They and ε are means over polarisations. The film is free-standing and has that mean ε, and the sunlight is AM1.5G. The sphere is far smaller than the wavelength, and a value for a range is a mean over photon energy.", "r²SCAN misplaces the f levels of La, so the transitions from or to them are unreliable.", "The lowest plasmon is taken as the first energy at which ε₁ rises through zero with an ε₂ under 2, or under 5 if that zero is sharp. The strongest peak of energy loss can lie far higher. Over 8 eV ε₁ often grazes zero, so the plasmon can be many eV wide, and another zero could have counted. Its energy hasn't been tested against measurement."], "values": {"unscreened_plasma_energy_of_free_electrons_eV": 2.21, "least_unscreened_plasma_energy_over_polarisations_eV": 1.65, "polarisation_of_plasmon_and_onset": "along c", "lowest_plasmon_eV": 13.74, "interband_onset_eV": null, "reflectance_percent": {"450 nm": 51, "550 nm": 54, "633 nm": 53, "650 nm": 53}, "permittivity_at_633_nm": {"ε1": 6.1, "ε2": 23}, "interband_ε2": {"0.5 eV": 25, "0.75 eV": 26, "1 eV": 30, "1.25 eV": 27, "1.5 eV": 26, "2 eV": 23, "3 eV": 15, "5 eV": 8.8}, "colour_CIELAB": {"L*": 78, "a*": -1, "b*": 2, "C*": 3}, "sunlight_absorbed_by_an_opaque_piece_percent": 47, "daylight_through_a_10_nm_film_percent": 20, "width_of_hyperbolic_range_eV": 0.0, "absorption_of_a_small_sphere_in_water_um2_per_um3": {"400 to 700 nm": 13, "700 to 1350 nm": 3.9}, "mean_interband_ε2_from_800_to_2500_nm": 27}, "structure": {"cell": {"a": 4.377, "b": 11.198, "c": 14.78}, "sites": [["La", "4c", 0, 0.0337, 0.25], ["La", "8f", 0, 0.325, 0.0957], ["Ge", "4a", 0, 0, 0], ["Ge", "4c", 0, 0.7542, 0.25], ["Ge", "8f", 0, 0.3867, 0.61]], "relaxed_in": "r²SCAN", "starting_structure": "a calculated one from the Open Quantum Materials Database"}, "ground_state": {"method": "r²SCAN", "program": "dft", "energy_above_hull_meV_per_atom": 29, "magnetic_order": "none"}, "notes_on_the_results": {"notes": ["The free electrons' plasma energy is 2.21 eV (2.4 along a, 1.7 along b and 2.5 along c). The plasmon is given for light polarised along c, where the crystal conducts best. That polarisation's ε₁ first rises through zero at 0.30 eV, but with an ε₂ of 45 that is too damped to count as a plasmon. The lowest zero that is sharp, or has little loss, is the plasmon at 13.74 eV.", "Up to 8 eV, the mean ε₂ of the transitions between bands has a local peak of 30 at 1.0 eV. For light polarised along c, the ε₂ of the transitions between bands is already over 1 at 0.3 eV, the lowest energy that is looked at, so no onset is given. A clear window, in which it stays under 1 just above the plasmon, is looked for only where the plasmon lies under 5 eV.", "At 633 nm, depending on the polarisation, it reflects 53% along a, 50% along b and 55% along c, a contrast of 4 points by the unrounded values.", "The absorption of a small sphere of it in water has no strong, clear peak between 0.5 and 5 eV, but rises to 61 μm² per μm³ by 5 eV. The sphere's plasmon needs ε₁ near −3.5 and a small ε₂.", "From 2.20 eV to 3.71 eV, ε₁ is negative for one polarisation and positive for another, and that is the widest of several such stretches. But to count as hyperbolic it has to be larger in size than ε₂ in both, and no such range is 0.05 eV wide. Within that stretch it comes nearest at 2.88 eV, where ε is −2.2 + 17i along a, 2.3 + 14i along b and −1.6 + 14i along c."]}, "run_times": {"this_property": ["r²SCAN single point with independent-particle optics (14 atoms, 160 k-points, 40-point k-mesh for the optics, 262 bands, k·p interpolation between the k-points): 2.5 min on 4 vCPUs (AMD EPYC)."]}}